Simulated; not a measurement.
{"formula": "Zr6AuBi", "space_group": "Pm-3", "property": "orbital make-up of the electronic states", "method": {"name": "r²SCAN, with Löwdin's projections of the states", "program": "our DFT code", "known_error": "In our tests on 61 crystals, our DFT code and VASP agreed within 0.05 eV on a centre and 1 point on a share nine times in ten, but another choice of orbitals often changes a share by 10 to 60% of itself, and typically moves a centre by 0.1 eV, or by 0.3 for an early metal's d and 0.7 for a metal's p."}, "notes": ["Our DFT code projects the states on free atoms' orbitals, made orthogonal by Löwdin's method, and our own script averages over energy, so counts and shares are approximate.", "A shell's centre is the mean energy of the middle 80% of its filled states, over all its element's atoms, and its marks are the means around their 10% and 90% points. Its count includes its share of the bonds, so a formally empty shell has one too.", "Energies are from the Fermi level, and states are counted down to −12 eV, or −17 for Zr 4d, Bi 6s and Bi 6p. A shell may have gaps between its marks, so its centre is a mean and needn't be a level. Weight in a distant band can pull a mark far out, and the centre too.", "Densities of states are of both spins, and are converged to about 5%, except beside narrow peaks and in dips. Those at the Fermi level are averaged over about 0.1 eV, so beside a steep edge they take in its tail.", "The rest of the states lies in shells that aren't named, such as most elements' outer s, or in no orbital, as between the atoms. Most metals' empty p shells aren't projected on, so their neighbours' counts and shares take in part of that weight.", "These states are calculated without spin–orbit coupling, which would split Au 5d and Bi 6p."], "structure": {"cell": {"a": 5.597}, "sites": [["Zr", "6f", 0.242, 0, 0.5], ["Au", "1a", 0, 0, 0], ["Bi", "1b", 0.5, 0.5, 0.5]], "relaxed_in": "r²SCAN", "starting_structure": "a calculated one from the Alexandria database"}, "values": {"filled_shells": {"Zr 4d": {"electrons_per_atom": 3.2, "centre_eV": -1.54, "lower_mark_eV": -4.4, "upper_mark_eV": -0.4}, "Au 5d": {"electrons_per_atom": 9.4, "centre_eV": -5.13, "lower_mark_eV": -5.3, "upper_mark_eV": -4.5}, "Bi 6s": {"electrons_per_atom": 1.6, "centre_eV": -12.07, "lower_mark_eV": -12.2, "upper_mark_eV": -9.9}, "Bi 6p": {"electrons_per_atom": 3.5, "centre_eV": -3.94, "lower_mark_eV": -4.9, "upper_mark_eV": -1.9}}, "states_at_the_fermi_level_per_eV_per_atom": 0.62, "mean_states_per_eV_per_atom_in_ranges_from_the_fermi_level": {"−1.5 to 0 eV": 1.09, "−0.3 to 0 eV": 0.45, "0 to 0.3 eV": 0.96, "0 to 1.5 eV": 0.9}, "shares_at_the_fermi_level_percent": {"Zr 4d": 81, "Bi 6p": 4, "Au 5d": 1, "Bi 6s": 1, "the rest": 13}, "states_at_the_fermi_level_per_eV_per_atom_of_its_element": {"Zr 4d": 0.66, "Au 5d": 0.062, "Bi 6s": 0.027, "Bi 6p": 0.21}}, "ground_state": {"method": "r²SCAN", "program": "our DFT code", "energy_above_hull_meV_per_atom": 18, "magnetic_order": "none"}, "notes_on_the_results": {"notes": ["Within 1.5 eV of the Fermi level the density of states, per eV and atom and averaged over about 0.1 eV, is highest (1.47) at +0.40 eV. It stays above half of that from +0.03 to +0.93 eV. Within 1.5 eV of the Fermi level it is lowest (0.31) at +1.25 eV."]}, "run_times": {"this_property": ["Our DFT code, r²SCAN single point with density of states (8 atoms, 7×7×7 k-mesh, 12×12×12 k-mesh for the density of states): 37 s on 4 vCPUs (AMD EPYC)."]}}